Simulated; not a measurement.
{"formula": "NbNiSi", "space_group": "Pnma", "property": "optical response and colour of a metal", "method": {"name": "r²SCAN", "program": "dft", "known_error": "In our tests on 21 metals, its reflectance near 633 nm missed the measured one by 4 percentage points in the median, but by 19 to 28 in copper, TiN and AuAl₂, and in an earlier test by 38 in VN."}, "notes": ["The spectrum is that of independent particles, without local fields or spin–orbit coupling. The free electrons' damping isn't calculated, but taken as 0.1 eV. The transitions between bands are smeared by 0.1 eV, and their lifetimes, which would smooth peaks and dips, are left out.", "A reflectance is a flat surface's at normal incidence, and the colour is that of its mirror reflection in daylight. They and ε are means over polarisations. The film is free-standing and has that mean ε, and the sunlight is AM1.5G. The sphere is far smaller than the wavelength, and a value for a range is a mean over photon energy.", "The lowest plasmon is taken as the first energy at which ε₁ rises through zero with an ε₂ under 2, or under 5 if that zero is sharp. The strongest peak of energy loss can lie far higher. Over 8 eV ε₁ often grazes zero, so the plasmon can be many eV wide, and another zero could have counted. Its energy hasn't been tested against measurement."], "structure": {"cell": {"a": 6.214, "b": 3.669, "c": 7.049}, "sites": [["Nb", "4c", 0.0187, 0.25, 0.1761], ["Ni", "4c", 0.152, 0.25, 0.5671], ["Si", "4c", 0.2809, 0.25, 0.8832]], "relaxed_in": "r²SCAN", "starting_structure": "a calculated one from the Materials Project"}, "values": {"unscreened_plasma_energy_of_free_electrons_eV": 2.66, "least_unscreened_plasma_energy_over_polarisations_eV": 2.26, "polarisation_of_plasmon_and_onset": "along a", "lowest_plasmon_eV": 20.99, "interband_onset_eV": null, "reflectance_percent": {"450 nm": 49, "550 nm": 51, "633 nm": 51, "650 nm": 51}, "permittivity_at_633_nm": {"ε1": 6.8, "ε2": 22}, "interband_ε2": {"0.5 eV": 59, "0.75 eV": 30, "1 eV": 24, "1.25 eV": 26, "1.5 eV": 26, "2 eV": 22, "3 eV": 16, "5 eV": 11}, "colour_CIELAB": {"L*": 77, "a*": -1, "b*": 1, "C*": 2}, "sunlight_absorbed_by_an_opaque_piece_percent": 47, "daylight_through_a_10_nm_film_percent": 21, "width_of_hyperbolic_range_eV": 0.0, "absorption_of_a_small_sphere_in_water_um2_per_um3": {"400 to 700 nm": 12, "700 to 1350 nm": 4.3}, "mean_interband_ε2_from_800_to_2500_nm": 29}, "ground_state": {"method": "r²SCAN", "program": "dft", "energy_above_hull_meV_per_atom": 0, "magnetic_order": "none"}, "notes_on_the_results": {"notes": ["The free electrons' plasma energy is 2.66 eV (3.0 along a, 2.3 along b and 2.7 along c). The plasmon is given for light polarised along a, where the crystal conducts best. That polarisation's ε₁ first rises through zero at 0.70 eV, but with an ε₂ of 29 that is too damped to count as a plasmon. The lowest zero that is sharp, or has little loss, is the plasmon at 20.99 eV.", "For light polarised along a, the ε₂ of the transitions between bands is already over 1 at 0.3 eV, the lowest energy that is looked at, so no onset is given. A clear window, in which it stays under 1 just above the plasmon, is looked for only where the plasmon lies under 5 eV.", "At 633 nm, by axis, ε is 6.0 + 17i along a, 7.1 + 20i along b and 7.2 + 31i along c. Depending on the polarisation, it reflects 47% along a, 49% along b and 57% along c, a contrast of 11 points by the unrounded values.", "The absorption of a small sphere of it in water has no strong, clear peak between 0.5 and 5 eV, but rises to 37 μm² per μm³ by 5 eV. The sphere's plasmon needs ε₁ near −3.5 and a small ε₂.", "From 5.87 eV to 7.03 eV, ε₁ is negative for one polarisation and positive for another, and that is the widest of several such stretches. But to count as hyperbolic it has to be larger in size than ε₂ in both, and no such range is 0.05 eV wide. Within that stretch it comes nearest at 6.68 eV, where ε is 1.1 + 7.8i along a, −2.2 + 8.7i along b and 0.50 + 7.6i along c."]}, "run_times": {"this_property": ["r²SCAN single point with independent-particle optics (12 atoms, 360 k-points, 91 empty bands): 49 min on 4 vCPUs (AMD EPYC)."]}}